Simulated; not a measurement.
{"formula": "Ca2HgCl6", "space_group": "C2/m", "property": "Bader charges", "method": {"name": "r²SCAN+rVV10, with Bader's analysis of the density", "program": "our DFT code", "known_error": "In our tests on over 100 crystals, our DFT code's and VASP's mean charges of an element differed by 0.01 e in the median, and by about 0.3 e at most, in perchlorates, where our DFT code's match a calculation with all the electrons."}, "notes": ["Sites are numbered by element in the order of the structure's list, and are given only where an element's atoms differ by 0.05 e or more.", "A Bader charge is not an oxidation state: in a salt it's usually smaller, and in an alloy it also counts how the atoms share the space.", "Our own script averages the atoms' charges, and gives any maximum of the density on a bond between two like atoms of a non-metal or metalloid to those atoms.", "The values leave out spin–orbit coupling.", "The remaining notes are on the crystal's structure and ground state.", "The gap of a halide in r²SCAN+rVV10 is typically 25 to 35% too narrow, by our tests."], "caution": "The crystal's structure or ground state is in some doubt; see the notes after the results.", "values": {"mean_charges_e": {"Ca": 1.6, "Hg": 0.95, "Cl": -0.69}, "charges_of_unlike_sites_e": {"Cl1": -0.69, "Cl2": -0.79, "Cl3": -0.59}, "mean_basin_volumes_Å3": {"Ca": 13.1, "Hg": 20.1, "Cl": 32.3}}, "structure": {"cell": {"a": 13.432, "b": 4.024, "c": 9.057, "beta": 99.52}, "sites": [["Ca", "4i", 0.3348, 0, 0.6709], ["Hg", "2a", 0, 0, 0], ["Cl", "4i", 0.0254, 0, 0.3005], ["Cl", "4i", 0.3038, 0, 0.3644], ["Cl", "4i", 0.3635, 0, 0.9781]], "relaxed_in": "r²SCAN+rVV10", "starting_structure": "a calculated one from the Alexandria database"}, "ground_state": {"method": "r²SCAN+rVV10", "program": "our DFT code", "energy_above_hull_meV_per_atom": 41, "magnetic_order": "none"}, "notes_on_the_results": {"notes": ["The remaining notes are on the crystal's structure and ground state.", "Started from a learned potential's guess instead, DFT relaxes the crystal into another form, with space group C2/m and 26.67 Å³ per atom, which is 3 meV per atom lower."]}, "run_times": {"this_property": ["Our DFT code, r²SCAN+rVV10 single point with Bader charges (9 atoms, 180 k-points): 6 s on 16 vCPUs (Intel Xeon)."]}}